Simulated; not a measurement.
{"formula": "Sr2CaWO6", "space_group": "P2_1/c", "property": "effective masses", "method": {"name": "r²SCAN without spin–orbit coupling or phonons, as the bare bands' conductivity masses, averaged over each edge's carriers at 300 K", "program": "The DFT code and BoltzTraP2 26.3.1"}, "notes": ["A carrier's mass is the harmonic mean over directions.", "The distance to the next band is the least at one k-point, among the states within 0.1 eV of the edge.", "Spin–orbit coupling on its heavy atoms can change the masses markedly.", "Coordinates of k are in the reciprocal axes of the conventional cell.", "The remaining notes are on the crystal's structure and ground state.", "In a wide-gap oxide of Ti, V, Nb, Ta, Mo or W, the gap in r²SCAN is typically 0 to 15% below the measured edge of absorption, by our tests."], "caution": "Some of these results are doubtful; see the notes after them.", "structure": {"cell": {"a": 5.759, "b": 5.876, "c": 10.026, "beta": 125.21}, "sites": [["Sr", "4e", 0.2391, 0.0429, 0.7484], ["Ca", "2a", 0, 0, 0], ["W", "2d", 0.5, 0, 0.5], ["O", "4e", 0.1915, 0.187, 0.4603], ["O", "4e", 0.2695, 0.7322, 0.4524], ["O", "4e", 0.3555, 0.0275, 0.2732]], "relaxed_in": "r²SCAN", "starting_structure": "a measured one from the Crystallography Open Database"}, "values": {"electron_mass_mₑ": 1.1, "electron_masses_by_direction_mₑ": {"along b": 0.92, "at 6° from a": 1.1, "at 6° from the normal to the ab plane": 1.6}, "electron_density_of_states_mass_mₑ": 1.3, "effective_density_of_conduction_states_at_300_K_per_cm3": 3.9e+19, "conduction_bottom_at": "Γ", "distance_to_the_next_conduction_band_eV": 0.0, "hole_mass_mₑ": 12, "hole_masses_by_direction_mₑ": {"at 2° from a": 8.7, "along b": 12, "at 2° from the normal to the ab plane": 17}, "hole_density_of_states_mass_mₑ": 19, "effective_density_of_valence_states_at_300_K_per_cm3": 2.1e+21, "valence_top_at": "near k = (0.02, 0.38, 0.22)", "distance_to_the_next_valence_band_eV": 0.0}, "ground_state": {"method": "r²SCAN", "program": "dft", "energy_above_hull_meV_per_atom": 0, "magnetic_order": "none"}, "notes_on_the_results": {"on_the_method": {"known_error": "We have no test on bands as narrow as its holes', whose masses depend strongly on the functional, and whose real carriers often hop as small polarons, while in our tests the electrons' masses of 12 semiconductors were 8% off HSE06's."}}, "run_times": {"this_property": ["r²SCAN single point with band energies, 5 runs (20 atoms, 36 k-points): from 19 s (bands at 257 k-points) to 34 s (bands at 296 k-points) on 16 vCPUs (AMD EPYC), summing to 1.9 min.", "r²SCAN single point with band energies (20 atoms, 36 k-points, bands at 1 k-point): 6 s on 4 vCPUs (AMD EPYC).", "BoltzTraP2, band interpolation and Boltzmann transport (20 atoms, 14 bands, 576 irreducible k-points): 8 s on 4 vCPUs (AMD EPYC).", "Together these used 32 vCPU-minutes."]}}